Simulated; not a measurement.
{"formula": "Ag6MgF12", "space_group": "R-3", "property": "magnetic moments under pressure", "method": {"name": "r²SCAN, from cells of slightly less and more volume with the shape and atoms relaxed, at 0 K", "program": "dft", "known_error": "In our tests of r²SCAN on three strongly magnetic metals, the net moment's fall with pressure was within 12% of the measured one in two of them, but three times too small in YFe₂, and in 29 crystals whose d ln m/d ln V was 1 or more, another meta-GGA found no magnetic order in half, and typically differed by a factor of two in the rest."}, "notes": ["The remaining notes are on the crystal's structure and ground state.", "Without a U, r²SCAN can turn an insulating oxide or halide with moments into a metal.", "r²SCAN can give a metal moments that are too large, or that the real one lacks, and can choose the wrong order."], "caution": "Some of these results are doubtful; see the notes after them.", "values": {"log_moment_slope_with_log_volume": 0.07, "hydrostatic_bulk_modulus_GPa": 66.5}, "structure": {"cell": {"a": 10.106, "c": 9.085}, "sites": [["Ag", "18f", 0.0547, 0.2565, 0.6573], ["Mg", "3a", 0, 0, 0], ["F", "18f", 0.0199, 0.2389, 0.4095], ["F", "18f", 0.0426, 0.1836, 0.8829]], "relaxed_in": "r²SCAN", "starting_structure": "a calculated one from the Alexandria database"}, "ground_state": {"method": "r²SCAN", "program": "dft", "energy_above_hull_meV_per_atom": 25, "magnetic_order": "ferromagnetic"}, "notes_on_the_results": {"notes": ["With 2% less and more volume (steps of 0.02 in ln V), and the shape and atoms relaxed, in the same magnetic order, the pressure changes by +1.44 and −1.22 GPa, which is a bulk modulus of 66.5 GPa. Each 1% of volume changes a by 0.47% and c by 0.05%.", "The integral of the spin density's size, which is 0.23 μB per atom, changes by −0.16% when squeezed and by +0.12% when stretched, so d ln m/d ln V is 0.07. The net moment doesn't change.", "Its elastic constants didn't settle whether the structure is mechanically stable, and these results are for it with its symmetry kept."]}, "run_times": {"this_property": ["r²SCAN relaxation in a fixed cell, 5 runs (19 atoms, 325 k-points, spin-polarised): from 32 s (1 step) to 70 s (4 steps) on 16 vCPUs (AMD EPYC), summing to 4.5 min."]}}